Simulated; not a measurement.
{"formula": "PbVO3", "space_group": "P4mm", "property": "electric field gradients and quadrupole couplings", "method": {"name": "r²SCAN+U (U = 1 eV on V)", "program": "dft", "known_error": "In our tests on 74 crystals, none a known magnet or with a U, 83 quadrupole couplings lay typically 10% from the measured ones, but small ones can be far off, and in four salts with nearly degenerate d orbitals Fe's Mössbauer splittings were mostly 1.6 to 3 times too large."}, "notes": ["The gradients are for atoms at rest. Vzz is the tensor's principal value of largest size. A coupling is the size of eQVzz/h, for the isotope's tabulated quadrupole moment Q (Stone, IAEA, INDC(NDS)-0833, 2021). A site's number counts its element's sites in the structure's order.", "Spin–orbit coupling is left out, which can move the gradients at and beside Pb. In our tests it moved some heavy elements' by next to nothing, and Bi's in Bi₂Se₃ by over half.", "We haven't compared a gradient at Pb with measurement, so the known error doesn't cover it.", "The gradients are those of the magnetic state, whose order, uneven filling of the orbitals or slight distortion can give a site a gradient or an asymmetry that the structure's symmetry forbids. Where it makes a site's atoms differ, the largest is given. An NQR line leaves out the hyperfine field of that order, which would split it.", "The remaining notes are on the crystal's structure and ground state.", "The measured crystal that matches it was made under high pressure, and may be only metastable at normal pressure.", "r²SCAN+U can choose the wrong magnetic order, or give one to a crystal that really has none.", "A U can give moments to a compound with one d electron that really has none, as it does the metal SrVO₃, and VO₂, whose ions really pair."], "caution": "The crystal's structure or ground state is in some doubt; see the notes after the results.", "structure": {"cell": {"a": 3.79, "c": 4.771}, "sites": [["Pb", "1a", 0, 0, 0], ["V", "1b", 0.5, 0.5, 0.4317], ["O", "1b", 0.5, 0.5, 0.7766], ["O", "2c", 0.5, 0, 0.3068]], "relaxed_in": "r²SCAN+U (U = 1 eV on V)", "starting_structure": "a measured one from the Crystallography Open Database"}, "values": {"sites": {"Pb": {"Vzz_1e21_V_per_m2": -22.7, "asymmetry": 0.0}, "V": {"Vzz_1e21_V_per_m2": 9.71, "asymmetry": 0.0, "Vzz_axis": "along c (towards a neighbouring O)", "isotope": "51V", "quadrupole_coupling_size_MHz": 12.2, "highest_NQR_line_MHz": 2.62}, "O1": {"Vzz_1e21_V_per_m2": -0.19, "asymmetry": 0.0, "isotope": "17O", "quadrupole_coupling_size_MHz": 0.118, "highest_NQR_line_MHz": 0.035}, "O2": {"Vzz_1e21_V_per_m2": -4.74, "asymmetry": 0.63, "isotope": "17O", "quadrupole_coupling_size_MHz": 2.93, "highest_NQR_line_MHz": 0.824}}}, "ground_state": {"method": "r²SCAN+U", "program": "dft", "energy_above_hull_meV_per_atom": 15, "magnetic_order": "antiferromagnetic"}, "notes_on_the_results": {"notes": ["By Löwdin's projections, V's d orbitals hold 3.21 electrons, and dxy + dx²−y² − (dxz + dyz)/2 − dz² is +0.45, with z along the axis of Vzz. These counts move charge from anions to cations, so they compare only between sites with like neighbours, and to about 0.03 electron. A positive imbalance makes Vzz more positive, but uneven p orbitals, which aren't counted, often outweigh it.", "The remaining notes are on the crystal's structure and ground state.", "The electrons with a U may settle in several states, and this is the lowest that a search found in this cell."]}, "run_times": {"this_property": ["r²SCAN+U single point with electric field gradients (10 atoms, 288 k-points, spin-polarised): 18 s on 4 vCPUs (AMD EPYC).", "r²SCAN+U single point (10 atoms, 288 k-points, spin-polarised): 19 s on 4 vCPUs (AMD EPYC).", "Together these used 2.5 vCPU-minutes."]}}